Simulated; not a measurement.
{"formula": "Y4Pd3Ga", "space_group": "Pmm2", "property": "relaxed structure and formation energy", "method": {"name": "r²SCAN", "program": "dft", "known_error": "On alloys and other crystals with few anions or none in our tests, it missed measured formation enthalpies by 0.05 eV per atom and volumes by 1.5% on average. Its competing phases and elements may have used any of our builds. Put on one zero, their energies agreed within 0.13 meV per atom in nine of ten, but about one magnetic run in fifty ended in another state."}, "notes": ["A learned potential took the relaxation's first steps, and DFT finished it. No distortion of lower symmetry was looked for, except any that an order of spins or orbitals brings, so the crystal may be unstable against one.", "The hull is built from a list of measured and predicted phases of these elements, in the same method. Most of those were relaxed by a learned potential and then loosely by DFT, which in a few left the potential's cell as it was.", "In our tests the cohesive energies of 22 transition metals missed by 0.4 eV per atom on average, and a compound carries its elements' errors in proportion.", "The states at the Fermi level are averaged over about 0.1 eV.", "A label such as Y1 counts that element's sites, in the structure's order.", "The formation energy is relative to hcp Y (ferromagnetic in r²SCAN, unlike the real metal; the moments lower that metal by about 40 meV per Y atom), fcc Pd (ferromagnetic in r²SCAN, unlike the real metal; the moments lower that metal by about 10 meV per Pd atom) and α-Ga.", "Our list of phases has no other structure of this formula, so none was compared."], "structure": {"cell": {"a": 3.772, "b": 4.491, "c": 10.718}, "sites": [["Y", "1a", 0, 0, 0], ["Y", "1b", 0, 0.5, 0.2845], ["Y", "1c", 0.5, 0, 0.503], ["Y", "1d", 0.5, 0.5, 0.7738], ["Pd", "1a", 0, 0, 0.7224], ["Pd", "1b", 0, 0.5, 0.5553], ["Pd", "1c", 0.5, 0, 0.2183], ["Ga", "1d", 0.5, 0.5, 0.0605]], "relaxed_in": "r²SCAN", "before_relaxation": {"source": "a calculated one from the Alexandria database", "space_group": "Pmm2", "cell": {"a": 3.782, "b": 4.5, "c": 10.806}, "sites": [["Y", "1a", 0, 0, 0], ["Y", "1b", 0, 0.5, 0.2873], ["Y", "1c", 0.5, 0, 0.5039], ["Y", "1d", 0.5, 0.5, 0.7761], ["Pd", "1a", 0, 0, 0.7242], ["Pd", "1b", 0, 0.5, 0.5565], ["Pd", "1c", 0.5, 0, 0.2191], ["Ga", "1d", 0.5, 0.5, 0.0629]]}}, "values": {"formation_energy_eV_per_atom": -0.862, "energy_above_hull_meV_per_atom": 20, "cohesive_energy_eV_per_atom": 4.81, "band_gap_eV": 0.0, "states_at_fermi_level_per_eV_per_atom": 0.64, "unenhanced_sommerfeld_coefficient_mJ_per_K2_per_mol_of_atoms": 1.5, "density_g_per_cm3": 6.81, "volume_Å3_per_atom": 22.69, "magnetic_order": "none", "dimensions_of_bonding": 3, "is_polar": true, "nearest_neighbours_Å": {"Pd–Ga": 2.81, "Pd–Pd": 2.87, "Y–Pd": 2.9}, "neighbours": {"Y1": "3 Pd (1 at 2.98 and 2 at 3.01 Å) and 4 Ga at 3.00 Å", "Y2": "5 Pd (1 at 2.90 and 4 at 3.02 Å), 2 Ga at 3.05 Å and 8 Y (4 at 3.75, 2 at 3.77 and 2 at 3.79 Å)", "Y3": "7 Pd (4 at 2.99, 2 at 3.01 and 1 at 3.05 Å) and 8 Y (2 at 3.67, 4 at 3.75 and 2 at 3.77 Å)", "Y4": "6 Pd (4 at 2.98 and 2 at 3.01 Å), 1 Ga at 3.07 Å and 8 Y (2 at 3.67, 2 at 3.77 and 4 at 3.80 Å)", "Pd1 and Pd2": "2 Pd at 2.87 Å and 7 Y at 2.90 to 3.01 Å", "Pd3": "2 Ga at 2.81 Å and 7 Y (2 at 3.01, 4 at 3.02 and 1 at 3.05 Å)", "Ga": "2 Pd at 2.81 Å and 7 Y (4 at 3.00, 2 at 3.05 and 1 at 3.07 Å)"}, "shortest_distances_of_other_pairs_Å": {"Ga–Ga": 3.77}, "lowest_mixture_of_other_formulas": [{"formula": "YPd", "space_group": "Cmcm", "share_of_atoms": 0.75, "formation_energy_eV_per_atom": -0.921, "structure_is_from": "the Materials Project"}, {"formula": "YGa", "space_group": "Cmcm", "share_of_atoms": 0.25, "formation_energy_eV_per_atom": -0.764, "structure_is_from": "the Materials Project"}], "energy_above_that_mixture_meV_per_atom": 20}, "notes_on_the_results": {"notes": ["The relaxed crystal is itself among the listed phases, one from Alexandria.", "No lower state came from starting with parallel or opposed spins."]}, "run_times": {"relaxation_and_ground_state": ["The learned potential PET-MAD, first guess at the structure, which DFT may not use (8 atoms): 13 s on 4 vCPUs (AMD EPYC).", "r²SCAN single point, 10 runs (8 atoms): from 13 s (192 k-points, light settings) to 54 s (168 k-points, spin-polarised, light settings) on 4 vCPUs (AMD EPYC), summing to 6.0 min.", "r²SCAN single point, 2 runs (16 atoms, 96 k-points, spin-polarised, light settings): 24 to 30 s each on 16 vCPUs (AMD EPYC).", "r²SCAN relaxation (8 atoms, 210 k-points, 5 steps): 13 s on 16 vCPUs (AMD EPYC).", "r²SCAN single point with band energies (8 atoms, 252 k-points, bands at 237 k-points): 11 s on 16 vCPUs (AMD EPYC).", "Together these used 45 vCPU-minutes."]}}